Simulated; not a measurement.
{"formula": "BiCu2O2(AsO4)", "space_group": "Pnma", "property": "band gap", "method": {"name": "HSE06, without phonons or spin–orbit coupling, but for the values that name the coupling", "program": "dft", "known_error": "In our tests on nine magnetic oxides of copper, HSE06's gap was always wider than the measured one, by 1.4 eV on average."}, "notes": ["Whether the gap is direct is judged in the zone of the magnetic cell, which is twice as large as the crystal's primitive cell and folds its bands.", "Excitations within a partly filled d shell can absorb light far below this gap.", "That is with the moments along c, and is only an estimate, since a magnet's band edges may be other states in the two methods.", "The remaining notes are on the crystal's structure and ground state.", "r²SCAN binds monovalent Cu in oxides too weakly against divalent Cu and the metal, by about 0.1 eV for each Cu atom in our test against measurement. So it makes Cu₂O unstable against CuO and Cu, though the real one is stable.", "r²SCAN can choose the wrong magnetic order, or give one to a crystal that really has none."], "caution": "The crystal's structure or ground state is in some doubt; see the notes after the results.", "structure": {"cell": {"a": 12.181, "b": 5.248, "c": 7.774}, "sites": [["Bi", "4c", 0.0572, 0.25, 0.148], ["Cu", "4c", 0.1328, 0.25, 0.7252], ["Cu", "4c", 0.3034, 0.25, 0.4589], ["As", "4c", 0.3732, 0.25, 0.9828], ["O", "4c", 0.3775, 0.25, 0.7681], ["O", "4c", 0.4979, 0.25, 0.0714], ["O", "8d", 0.0894, 0.502, 0.8921], ["O", "8d", 0.2001, 0.0064, 0.5617]], "relaxed_in": "r²SCAN", "starting_structure": "a calculated one from the Materials Project"}, "values": {"band_gap_eV": 3.59, "gap_type": "direct", "least_direct_gap_eV": 3.59, "band_gap_with_spin_orbit_eV": 3.57, "sizes_of_the_largest_moments_within_atomic_spheres_μB": {"Cu": 0.74, "O": 0.14}}, "ground_state": {"method": "r²SCAN", "program": "dft", "energy_above_hull_meV_per_atom": 18, "band_gap_eV": 1.29, "band_gap_with_spin_orbit_eV": 1.27, "magnetic_order": "antiferromagnetic"}, "notes_on_the_results": {"notes": ["The gap with spin–orbit coupling is HSE06's, less the 0.02 eV that the coupling takes from the gap in r²SCAN on this structure.", "The remaining notes are on the crystal's structure and ground state.", "In its magnetic order, a distortion shifts atoms by up to 0.02 Å, which is averaged out in the structure that is given."]}, "run_times": {"this_property": ["HSE06 single point (80 atoms, 4 k-points, spin-polarised): 83 s on 32 vCPUs (AMD EPYC)."]}}